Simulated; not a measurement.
{"formula": "La4AuZn3", "space_group": "P4/mmm", "property": "Bader charges", "method": {"name": "r²SCAN, with Bader's analysis of the density", "program": "our DFT code", "known_error": "In our tests on over 100 crystals, our DFT code's and VASP's mean charges of an element differed by 0.01 e in the median, and by about 0.3 e at most, in perchlorates, where our DFT code's match a calculation with all the electrons."}, "notes": ["Sites are numbered by element in the order of the structure's list, and are given only where an element's atoms differ by 0.05 e or more.", "A Bader charge is not an oxidation state: in a salt it's usually smaller, and in an alloy it also counts how the atoms share the space.", "Our own script averages the atoms' charges, and gives any maximum of the density on a bond between two like atoms of a non-metal or metalloid to those atoms.", "Electrons between the atoms, as in an electride, count as an atom's unless the density has a maximum there.", "The values leave out spin–orbit coupling."], "values": {"mean_charges_e": {"La": 1.21, "Au": -1.52, "Zn": -1.11}, "charges_of_unlike_sites_e": {"La1": 1.31, "La2": 1.12}, "mean_basin_volumes_Å3": {"La": 25.0, "Au": 31.3, "Zn": 27.0}}, "structure": {"cell": {"a": 3.768, "c": 14.949}, "sites": [["La", "2g", 0, 0, 0.1255], ["La", "2g", 0, 0, 0.375], ["Au", "1c", 0.5, 0.5, 0], ["Zn", "1d", 0.5, 0.5, 0.5], ["Zn", "2h", 0.5, 0.5, 0.2535]], "relaxed_in": "r²SCAN", "starting_structure": "a calculated one from the Alexandria database"}, "ground_state": {"method": "r²SCAN", "program": "our DFT code", "energy_above_hull_meV_per_atom": 11, "magnetic_order": "none"}, "run_times": {"this_property": ["Our DFT code, r²SCAN single point with Bader charges (8 atoms, 400 k-points): 25 s on 4 vCPUs (AMD EPYC)."]}}